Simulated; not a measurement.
{"formula": "Ca3Pd3Ga8", "space_group": "Immm", "property": "plasma frequency and Fermi velocity", "method": {"name": "r²SCAN", "program": "The DFT code and BoltzTraP2 26.3.1", "known_error": "In our tests on 28 metals, its plasma frequencies missed the measured ones by 13% in the median and were mostly too high, most of all in the magnets Fe and FeSn, at 1.7 and 2.6 times the measured."}, "notes": ["BoltzTraP2 interpolated the bands from 2392 irreducible k-points. The sums over the Fermi surface are at 300 K, without spin–orbit coupling. The plasma frequency is Drude's, unscreened. All electrons are taken to have one mean free path λ, which isn't calculated. Correlations that make electrons heavier are left out."], "structure": {"cell": {"a": 4.245, "b": 9.799, "c": 12.519}, "sites": [["Ca", "2a", 0, 0, 0], ["Ca", "4i", 0, 0, 0.3225], ["Pd", "2d", 0.5, 0, 0.5], ["Pd", "4h", 0, 0.2299, 0.5], ["Ga", "8l", 0, 0.2815, 0.1232], ["Ga", "8l", 0, 0.364, 0.3248]], "relaxed_in": "r²SCAN", "starting_structure": "a calculated one from the Alexandria database"}, "values": {"plasma_frequency_eV": 3.78, "rms_fermi_velocity_1e5_m_per_s": 6.13, "resistivity_times_mean_free_path_1e-16_ohm_m2": 22.4, "lowest_plasma_frequency_eV": 3.0, "highest_plasma_frequency_eV": 4.53, "resistivity_times_mean_free_path_along_best_axis_1e-16_ohm_m2": 15.0, "resistivity_times_mean_free_path_along_worst_axis_1e-16_ohm_m2": 35.7}, "ground_state": {"method": "r²SCAN", "program": "dft", "energy_above_hull_meV_per_atom": 16, "magnetic_order": "none"}, "notes_on_the_results": {"notes": ["The plasma frequency is 4.53 eV along a, 3.65 along b and 3.00 along c, with a root mean square of 3.78. On their own k-mesh, these sums have 0.27 states per eV and atom at the Fermi level.", "The resistivity times λ is 15.0 × 10⁻¹⁶ Ω m² along a, 25.6 along b and 35.7 along c, with a harmonic mean of 22.4."]}, "run_times": {"this_property": ["r²SCAN single point with band energies, 10 runs (14 atoms, 160 k-points): from 10 s (bands at 154 k-points) to 50 s (bands at 1,196 k-points) on 16 vCPUs (AMD EPYC), summing to 5.5 min.", "BoltzTraP2, band interpolation and Boltzmann transport, 5 runs (14 atoms, 8 bands): from 5 s (54 irreducible k-points) to 30 s (2,392 irreducible k-points) on 4 vCPUs, summing to 54 s.", "Together these used 92 vCPU-minutes."]}}